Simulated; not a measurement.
{"formula": "LiPaVO5", "space_group": "C2/c", "property": "refractive index and optical absorption", "method": {"name": "r²SCAN by independent particles, moved to HSE06's gap, without excitons, local fields, phonons or spin–orbit coupling", "program": "dft", "known_error": "We have no test on magnets, and in our tests on 54 other crystals with direct gaps over 1.2 eV, it missed the refractive index measured below the gap by 3% on average."}, "notes": ["HSE06 can hold up moments and open a false gap in a compound that is really a metal, as many with one d electron or a mixed valence are.", "The onsets share the error of HSE06's gap. In our tests on seven magnetic oxides of Ti or V, HSE06's gap was 0.9 to 2.2 eV wider than the measured one.", "Coordinates of k are in the reciprocal axes of the conventional cell.", "The remaining notes are on the crystal's structure and ground state.", "Few compounds of Pa have been made, so a missing competing phase is likelier than usual.", "r²SCAN can choose the wrong magnetic order, or give one to a crystal that really has none."], "caution": "Some of these results are doubtful; see the notes after them.", "values": {"refractive_index_at_long_wavelengths": 2.02, "electronic_permittivity": 4.09, "refractive_index_at_589_nm": 2.26, "refractive_index_at_589_nm_by_polarisation": {"nearly perpendicular to the ab plane": 2.06, "at 7° from a": 2.25, "along b": 2.46}, "birefringence_at_long_wavelengths": 0.124, "birefringence_at_589_nm": 0.406, "abbe_number": null, "onset_of_direct_absorption_at_1_per_μm_eV": 2.25, "onset_above_band_gap_eV": 0.0, "onset_of_direct_absorption_at_10_per_μm_eV": 2.53, "direct_absorption_at_589_nm_per_μm": 0, "efficiency_of_an_ideal_solar_cell_0.5_μm_thick_by_direct_absorption_percent": 17.6}, "structure": {"cell": {"a": 8.289, "b": 8.486, "c": 8.085, "beta": 121.85}, "sites": [["Li", "4e", 0, 0.3184, 0.25], ["Pa", "4a", 0, 0, 0], ["V", "4e", 0, 0.6338, 0.25], ["O", "4e", 0, 0.0887, 0.25], ["O", "8f", 0.0034, 0.2489, 0.9321], ["O", "8f", 0.1891, 0.4934, 0.3345]], "relaxed_in": "r²SCAN", "starting_structure": "a calculated one from the Alexandria database"}, "ground_state": {"method": "r²SCAN", "program": "dft", "energy_above_hull_meV_per_atom": 118, "magnetic_order": "ferromagnetic"}, "notes_on_the_results": {"notes": ["Every transition is moved up by 2.05 eV, which makes the least direct gap 2.25 eV, as in HSE06. That is also its band gap.", "The transition across r²SCAN's least direct gap, at the zone-boundary point k = (0, 1, 0), is weak: its Kane energy 2|p|²/m is 0.06 eV, as a mean over polarisations. No transition at that point up to 3.0 eV higher has a mean Kane energy of 1 eV.", "Some polarisation reaches 1 per μm at 2.25 eV, and at 2.44 eV all of them do, a spread of 0.20 eV. The first polarisation lies along b and the last nearly perpendicular to the ab plane, 90° apart.", "Up to 9 eV, the mean ε₂, smoothed by 0.1 eV, has peaks of 2.4 at 2.6 eV, 2.1 at 3.6 eV and 1.3 at 5.9 eV.", "The mean index rises by 0.1742 from 656 to 486 nm, for an Abbe number of 7.3, which doesn't count, since the crystal absorbs at or near those wavelengths.", "Sunlight (AM1.5G) offers 9.8 mA/cm² above the band gap of 2.25 eV, of which a film 500 nm thick on a mirror, with no reflection at its front, absorbs 9.8. With only the radiative loss of a perfect absorber with that gap, a film's efficiency would be 17.6%. That is as uncertain as the absorption near the edge.", "The shift exceeds the gap that it corrects, so the strength of the absorption near the edge is uncertain. Where that absorption is strong, the index is uncertain too, even at long wavelengths. In a magnet one shift for all transitions is crude, and those within an ion's own shell, which colour many such crystals, are missing. If p, d or f levels of Pa form a band edge, spin–orbit coupling mixes them, which can brighten a weak or forbidden transition, though not one that parity forbids, and can shrink the spread between polarisations. r²SCAN misplaces the f levels of Pa, so the transitions from or to them are unreliable.", "The remaining notes are on the crystal's structure and ground state.", "Without a U, the gap in r²SCAN of a compound with moments on an open d shell can be several times too narrow."]}, "run_times": {"this_property": ["HSE06 single point with band energies (16 atoms, 32 k-points, bands at 2 k-points, spin-polarised): 3.9 min on 16 vCPUs (Intel Xeon).", "r²SCAN single point with independent-particle optics, 2 runs (16 atoms, 288 k-points, spin-polarised): 34 s (1 k-point for the optics, 54 empty bands) and 22 min (85 empty bands, k·p interpolation between the k-points) on 16 vCPUs.", "Together these used 7.1 vCPU-hours."]}}